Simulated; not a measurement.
{"defect": "a vacancy of O", "place": "6.0 Å from the electrode's outer plane at interface 1, in the amorphous ZrO₂", "stack": "amorphous ZrO₂ between TiN(001) electrodes with 5.2 more O per nm²", "series": ["A vacancy of O, in a stack of amorphous ZrO₂ between TiN(001) electrodes with 5.2 more O per nm², by its depth"], "model": "The clean cell has 298 atoms and an area of 116 Å², with sides of 10.8 and 10.8 Å. It repeats the electrode and the oxide with no vacuum, so it's a shorted capacitor with two interfaces, whose outer planes of metal are 19.7 Å apart. The electrode is 5 atomic planes of rock-salt TiN(001). It has r²SCAN's lattice. The oxide has 6 O atoms beyond its formula for each interface. So thin a glass lies partly in layers along the electrodes. The learned potential PET-MAD melted the oxide and cooled it over 19 ps to its bulk's density, with springs that kept the electrode whole and the layers from mixing. r²SCAN took the lowest of 3 such stacks, tried 28 local disturbances on it (none of the last round lowered it by over 0.06 eV), and relaxed its atoms and period. It is one model, and a real interface has many structures. A barrier comes from a straight line through the oxide's inner potentials, extended towards the metal, though in a glass they can bend. ", "method": "Plane-wave PAW DFT, with waves that fade out about a cutoff of 510 eV and end at 561, a shifted 2×2×1 k-mesh and 0.2 eV of Gaussian smearing, extrapolated to none. The meta-GGA r²SCAN and the screened hybrid HSE06 each relaxed all the atoms, and the meta-GGA LAK is a single point on r²SCAN's structures. Each functional's last run had a search for lower electronic states, and a free spin unless a note says otherwise. A hybrid gives the oxide the widest gap of these, and is the least suited to the metal. The learned potential PET-MAD relaxed 8 starts at this site. r²SCAN relaxed 1 of the resulting forms and the unrelaxed site, and then the lowest with its ions moved as for a higher and a lower charge. HSE06 began from r²SCAN's lowest, from any near rival of another charge, from the unrelaxed site, and with those moves if a level lay near the Fermi level. Before r²SCAN's lowest form was chosen, another learned potential relaxed 64 distortions of the best so far, which gave no new form to try. The lattice is the clean stack's. Every formation energy includes r²SCAN's step to a 4×4×1 mesh, which is +0.13 eV. The oxide's band edges are its bulk's in the same functional, lined up by the potential at its inner atoms. A glass's lie in the tails of its bands. The cell is neutral, so any charge on the defect comes from the electrodes, whose Fermi level sets it. Every value is for this cell's 8.6 × 10¹³ defects per cm², with no correction to a lone defect. Inside the oxide that density favours smaller charges, lowers a positive defect's levels and raises a negative one's. No value has vibrations or temperature.", "known_errors": "Against 10 measured barriers for electrons, in stacks with stoichiometric interfaces, HSE06 was 1.34 eV off on average (42% of their size), mostly too low. That failed our check, as it did no better between like cases than predicting no change. Against 8 measured barriers for electrons, in stacks with oxidised interfaces, HSE06 was 0.80 eV off on average (25% of their size), mostly too low. That failed our check, as it did no better between like cases than predicting no change. A defect's shift of the barrier had the measured sign in 9 of 9 cases in HSE06, as a median over sites, though 7 of those medians were under 0.1 eV. No formation energy or size of a shift was checked. Where this model's barriers differ from a real gate's, a defect inside the oxide can take another charge there, and its energy differs by about its charge times that. In r²SCAN, doubling the cell's area (at one k-point) lowered the formation energies of charged defects inside the oxide by 0.07 to 0.21 eV in HfO₂ (four cases, averaging 3.5% of their mean size) and by 0.4 to 0.5 eV in SiO₂ (three, 23%). It moved two in amorphous Al₂O₃ by −0.1 and +0.7 eV, the second of which had rebuilt the small cell's glass, and two at an interface by up to 0.06 eV. A harder search, from other random starts, agreed within 0.02 eV in 22 of 23 sampled cases, and lowered one O vacancy in a glass by 1.4 eV (23%). Both used only PET-MAD. Further starts from another learned potential lowered 5 of 50 cases by over 0.1 eV, by a median of 0.4 eV (19%) and up to 4.8, and the method says whether this case had those. No search annealed, so a lower form can still be missed, above all in a glass.", "notes": ["In every relaxation with HSE06 and r²SCAN the vacancy hopped or its surroundings rebonded, so those values are of what it became. The place, bonds and peaks given are the first site's, and it may now lie several Å from there.", "In r²SCAN O174 has left its site, 7.3 Å from the electrode's outer plane at interface 1, in the amorphous ZrO₂, for a place 2.5 Å away and 6.1 Å from the electrode's outer plane at interface 1, in the amorphous ZrO₂. So the values are of the defect together with that rearrangement.", "In HSE06 and r²SCAN the bonding also changed over 5 Å from the defect (7 bonds), which is particular to this model, and the bands' shifts include that dipole. Atoms there moved by up to 0.8 Å, so in another cell the energy could differ by half an eV or more.", "By a continuum model that is good to about a factor of two, with a charge of +2 its periodic copies raise the formation energy by roughly 0.1 eV, against a lone defect's between the same electrodes."], "conventions": "A formation energy exchanges atoms with O₂ molecules. Edges and peaks count from the Fermi level, and the near atoms' places from the defect, with z rising through the oxide from interface 1 to 2. The barrier runs from the Fermi level to the oxide's conduction edge, and HSE06's is for its own relaxed stack. The bands' shift fades towards a far electrode because the two are shorted. A peak is one in the density of Kohn–Sham states on the oxide's atoms near the defect, between −5 and +2.8 eV, and isn't a charge transition level. An orbital of both spins that lay wholly on those atoms would count as two states. The defect's charge state counts from the clean site, and is inferred from the count of electrons, the spin and the electrode's gain of Bader electrons, where those agree. Other charge states are given if they were found within 0.7 eV in r²SCAN, or 0.35 in HSE06. The electrode's gain is a tenth to four fifths of the charge, since the oxide's polarisation offsets part of it, and its outer layer can take part. The energy of moving this site's O atom elsewhere is the vacancy's formation energy plus that of the O in its new place, in a separate cell with r²SCAN's structure, so the two don't interact. A negative scavenging energy means that the electrode's interior would take it. An O that is added at the interface often takes another's site and pushes that one along it or into the oxide, so its energy depends on this model's structure.", "the_site_in_the_clean_stack_in_r²SCAN": [{"atom": "O144", "bonds_angstrom": ["Zr 2.02", "Zr 2.03", "Zr 2.18"], "bader_charge": -1.31}], "formation_energy_eV": {"HSE06": 3.73, "LAK": 4.02, "r²SCAN": 3.99}, "inferred_charge_state": {"HSE06": "+2", "LAK": "+2", "r²SCAN": "+2"}, "scavenging_energies_eV": {"on an inner site of the electrode's N, which is pushed towards the interface or into it": {"HSE06": 3.56, "LAK": 4.06, "r²SCAN": 3.79}, "in a vacancy of N that the electrode already has": {"HSE06": -0.61, "LAK": -0.59, "r²SCAN": -0.75}}, "moving_its_O_to_the_nearer_interface_eV": {"HSE06": 2.6, "LAK": 3.04, "r²SCAN": 2.84}, "electron_barrier_of_the_clean_interface_eV": {"HSE06": 2.0, "LAK": 1.77, "r²SCAN": 1.78}, "agreement_of_the_functionals": {"formation_energy": "the same sign in all, with a spread of 0.29 eV, or 7% of its mean size"}, "relaxed_structure": {"HSE06": {"bonds_angstrom": {"Zr221": {"O143": 1.96, "O174": 1.97, "O176": 2.0, "O279": 2.02, "O290": 2.31}, "Zr264": {"O292": 2.02, "O277": 2.1, "O174": 2.1, "O260": 2.15, "O180": 2.2, "O138": 2.23, "O245": 2.46}, "Zr224": {"O194": 1.99, "O216": 2.13, "O196": 2.16, "O138": 2.16, "O174": 2.17, "O185": 2.32, "O180": 2.6}}, "distances_across_the_vacancy_angstrom": {"Zr264–Zr224": {"now": 3.36, "clean": 3.31}, "Zr221–Zr224": {"now": 3.65, "clean": 3.34}, "Zr221–Zr264": {"now": 3.54, "clean": 3.79}}, "new_bonds_between_host_atoms_angstrom": {"N112–Zr275": 2.84, "Zr140–O268": 2.49, "Zr162–O198": 2.28, "O168–Zr187": 2.29, "Zr171–O196": 2.54, "O174–Zr264": 2.1, "Zr206–O290": 2.4, "O209–Zr231": 2.47}, "broken_bonds_angstrom": {"Ti109–O209": 2.83, "Zr140–O160": 3.37, "O143–Zr266": 2.9, "O155–Zr249": 3.07, "O163–Zr275": 3.29, "O165–Zr172": 3.3, "O165–Zr249": 3.1, "Zr171–O222": 3.11, "O174–Zr263": 4.59, "Zr187–O216": 3.37, "Zr206–O215": 3.35, "O234–Zr275": 3.34}, "largest_move_of_a_host_atom_angstrom": {"within 5 Å": 2.58, "beyond": 0.79}, "near_atoms_angstrom": {"O174": [0.0, 0.14, 0.09], "Zr221": [1.47, -0.9, -0.7], "Zr264": [-2.0, -0.48, -0.14], "Zr224": [0.04, 0.95, 2.11], "O180": [-1.35, -1.22, 1.83], "O138": [-1.94, 1.24, 1.28], "O216": [1.35, -0.73, 2.23], "O292": [-1.67, -0.86, -2.1], "O176": [2.18, 0.5, -1.95], "O279": [0.69, -2.36, -1.84], "O194": [0.69, 2.71, 1.44], "O290": [1.39, -2.85, 0.53], "O223": [0.54, 2.67, -1.71], "O277": [-2.76, 1.15, -1.23], "O245": [-1.93, -2.92, -0.46], "O143": [3.32, -1.32, -0.24], "Zr206": [0.23, -2.51, 2.61], "O260": [-3.86, -0.57, 0.93], "O196": [-1.27, 0.62, 3.8], "O185": [1.4, 1.11, 3.98]}}, "r²SCAN": {"bonds_angstrom": {"Zr221": {"O143": 1.96, "O174": 1.96, "O176": 2.01, "O279": 2.04, "O290": 2.3}, "Zr264": {"O292": 2.03, "O277": 2.12, "O174": 2.13, "O260": 2.17, "O180": 2.2, "O138": 2.25, "O245": 2.32}, "Zr224": {"O194": 2.01, "O216": 2.13, "O174": 2.16, "O196": 2.16, "O138": 2.18, "O185": 2.29, "O180": 2.63}}, "distances_across_the_vacancy_angstrom": {"Zr221–Zr224": {"now": 3.68, "clean": 3.33}, "Zr264–Zr224": {"now": 3.38, "clean": 3.36}, "Zr221–Zr264": {"now": 3.51, "clean": 3.75}}, "new_bonds_between_host_atoms_angstrom": {"Zr140–O268": 2.42, "O174–Zr264": 2.13, "Zr206–O290": 2.42}, "broken_bonds_angstrom": {"Ti109–O209": 2.8, "Zr140–O160": 3.42, "O143–Zr266": 2.87, "O163–Zr275": 3.26, "O165–Zr172": 3.29, "O165–Zr249": 2.89, "Zr171–O222": 3.15, "O174–Zr263": 4.54, "Zr187–O216": 3.31, "Zr206–O215": 3.24}, "largest_move_of_a_host_atom_angstrom": {"within 5 Å": 2.5, "beyond": 0.84}}}, "electrons": {"HSE06": {"oxide_edges_nearest_the_defect_in_the_clean_stack_eV": {"valence": -3.1, "conduction": 1.96}, "those_edges_as_the_layer_of_defects_shifts_them_eV": {"valence": -3.43, "conduction": 1.63}, "peaks_that_it_adds_in_that_gap": "none found", "bader_electrons_gained_by_the_electrode": 0.83, "bader_charges": {"Zr221": 2.65, "Zr264": 2.7, "Zr224": 2.71}, "their_changes_from_the_clean_stack": {"Zr221": -0.07, "Zr264": -0.02, "Zr224": -0.02}, "spin_on_the_near_atoms_muB": 0.0, "shift_of_the_oxide's_bands_eV_by_distance_from_that_interface": {"4 Å": -0.27, "8 Å": -0.31, "11 Å": -0.25, "13 Å": -0.23, "16 Å": -0.18}}, "LAK": {"oxide_edges_nearest_the_defect_in_the_clean_stack_eV": {"valence": -2.36, "conduction": 1.73}, "those_edges_as_the_layer_of_defects_shifts_them_eV": {"valence": -2.71, "conduction": 1.38}, "peaks_that_it_adds_in_that_gap": "none found", "bader_electrons_gained_by_the_electrode": 0.82, "bader_charges": {"Zr221": 2.63, "Zr264": 2.69, "Zr224": 2.69}, "their_changes_from_the_clean_stack": {"Zr221": -0.08, "Zr264": -0.02, "Zr224": -0.01}, "spin_on_the_near_atoms_muB": 0.0, "shift_of_the_oxide's_bands_eV_by_distance_from_that_interface": {"4 Å": -0.31, "8 Å": -0.34, "11 Å": -0.27, "13 Å": -0.25, "16 Å": -0.18}}, "r²SCAN": {"oxide_edges_nearest_the_defect_in_the_clean_stack_eV": {"valence": -2.25, "conduction": 1.74}, "those_edges_as_the_layer_of_defects_shifts_them_eV": {"valence": -2.6, "conduction": 1.39}, "peaks_that_it_adds_in_that_gap": "none found", "bader_electrons_gained_by_the_electrode": 0.81, "bader_charges": {"Zr221": 2.6, "Zr264": 2.65, "Zr224": 2.66}, "their_changes_from_the_clean_stack": {"Zr221": -0.07, "Zr264": -0.02, "Zr224": -0.01}, "spin_on_the_near_atoms_muB": 0.0, "shift_of_the_oxide's_bands_eV_by_distance_from_that_interface": {"4 Å": -0.3, "8 Å": -0.34, "11 Å": -0.27, "13 Å": -0.25, "16 Å": -0.18}}}, "run_times": ["search of the defect's forms with the learned potential PET-MAD, 5 runs (297 to 299 atoms): 159 to 837 s each on 16 vCPUs (AMD EPYC, Intel Xeon).", "relaxation with r²SCAN, 20 runs (297 to 299 atoms): 122 to 989 s each on 16 vCPUs (AMD EPYC, Intel Xeon).", "single point with r²SCAN, 12 runs (297 to 299 atoms): 236 to 1,132 s each on 32 vCPUs (AMD EPYC, Intel Xeon).", "relaxation with r²SCAN, 4 runs (297 atoms): 532 to 1,283 s each on 32 vCPUs (AMD EPYC, Intel Xeon).", "relaxations with a learned potential, and not DFT, 5 runs (297 to 299 atoms): 11 to 14 s each on one shared H100.", "single point with HSE06, 7 runs (297 to 299 atoms): 150 to 221 s each on one H200.", "relaxation with HSE06, 4 runs (297 to 298 atoms): 37 to 194 s each on one H200.", "single point with LAK, 6 runs (297 to 299 atoms): 527 to 1,153 s each on 32 vCPUs (AMD EPYC).", "survey of an interstitial's places with the learned potential PET-MAD, 2 runs (299 atoms): 189 to 233 s each on 16 vCPUs (AMD EPYC).", "single point with PBEsol, 5 runs (297 to 299 atoms): 417 to 1,235 s each on 32 vCPUs (AMD EPYC, Intel Xeon)."]}